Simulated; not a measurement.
{"material": "amorphous Hf₂Lu₂O₇ on GaN", "family": "amorphous insulators on GaN and silicon carbide", "design": {"channel": "GaN", "host": "Hf", "guest": "Lu", "share": 0.5, "nitrogen": 0}, "what": "one periodic stack of amorphous Hf₂Lu₂O₇ and GaN(0001), with two interfaces", "formula": "Ga120Hf20Lu20H18N120O79", "method": "Quenched from the melt with the learned potential PET-MAD, and partly relaxed in r²SCAN with the channel's inner planes held. The barriers use this stack's line-up, HSE06 edges for the channel, and dielectric-dependent PBE0 edges for the vibrating glass. The channel is two mirrored halves, whose backs are capped with hydrogen and face each other across a gap.", "check_against_measurements": {"summary": "Barriers for holes were compared with 18 photoemission values from three groups, mostly of simple oxides on GaN. A change of insulator within one group's values was 0.63 eV off, against 1.03 eV for predicting no change, but among the metal oxides alone it was hardly better than predicting no change. Barriers for electrons failed the same check (1.6 eV off, no better than no change), and oxynitrides, the interface's own dipole and the other properties are unchecked.", "properties": {"barrier for holes": {"bar": "missed, with an error in a change of 0.63 eV, where 0.5 was allowed and predicting no change gives 1.03", "least_change_taken_as_resolved": "0.65 eV"}}, "failed": {"barrier for electrons": "an error in a change of 1.63 eV, against a bar of 0.50 and 1.60 for predicting no change"}}, "known_limit": "Against 12 measured cases on GaN and SiC, ten of this method's conduction edges were within about 0.8 eV, as often high as low. MgO's was about 3 eV too low, and that of an oxide of Al and Ti 1.5 eV too high. So a change in the barrier for electrons between insulators was no better than predicting none.", "caveats": ["By our own rule, a cell is partly crystallised if its cations' strongest Bragg peak is over half a perfect crystal's. Glassy ones have 0.15 to 0.4 of it, and some lie between.", "The hybrid's gaps of these glasses can miss those of real films by about 2 eV either way. Silica's is 9.9 eV against a measured 8.9 (Afanas'ev and Stesmans, 2000), and MgO's barriers on GaN are 2.3 eV for holes and 0.1 for electrons, against a measured 1.2 and 2.8 (Supardan and colleagues, 2019)."], "against_photoemission": "This very pair wasn't compared. In the check's HfO₂ on GaN, the barrier for holes is 0.31 eV above the median of 2 series of measurements (whose values span 1.3 eV). This design may miss by another amount.", "quench_ps": 13.8, "partly_crystallised": false, "strongest_bragg_peak_of_the_cations": 0.362, "barriers_ev": {"electrons": 1.958, "holes": 0.916}, "r2scan_gap_at_one_k_point_ev": 2.385, "largest_force_left_ev_angstrom": 0.412, "structure_from_learned_potential": {"lattice_angstrom": [[9.567, 5.524, 0.0], [-9.567, 5.524, 0.0], [0.0, 0.0, 45.819]], "sites_fractional": [["Ga", 0.0003, 0.4999, 0.613], ["Ga", 0.1673, 0.8351, 0.6112], ["Ga", 0.9948, 0.996, 0.6138], ["Ga", 0.1639, 0.3308, 0.6146], ["Ga", 0.3256, 0.6588, 0.6113], ["Ga", 0.3294, 0.1651, 0.6124], ["Ga", 0.4947, 0.4938, 0.6124], ["Ga", 0.6678, 0.8276, 0.6084], ["Ga", 0.4992, 0.9973, 0.6091], ["Ga", 0.6623, 0.3277, 0.6109], ["Ga", 0.8322, 0.6651, 0.6106], ["Ga", 0.8322, 0.1648, 0.6125], ["N", 0.1634, 0.6653, 0.5979], ["N", 0.3326, 0.0008, 0.5976], ["N", 0.1611, 0.1637, 0.5996], ["N", 0.3286, 0.4938, 0.5986], ["N", 0.4963, 0.8262, 0.5979], ["N", 0.4969, 0.3291, 0.5977], ["N", 0.663, 0.6572, 0.5971], ["N", 0.8323, 0.9995, 0.5977], ["N", 0.6674, 0.1647, 0.5974], ["N", 0.8321, 0.4966, 0.5988], ["N", 0.9978, 0.8332, 0.5981], ["N", 0.0009, 0.3341, 0.5992], ["Ga", 0.166, 0.6663, 0.5554], ["Ga", 0.3329, 0.0006, 0.5552], ["Ga", 0.1657, 0.1665, 0.5564], ["Ga", 0.3325, 0.4986, 0.5558], ["Ga", 0.4991, 0.832, 0.5551], ["Ga", 0.4995, 0.3327, 0.5555], ["Ga", 0.6659, 0.6644, 0.5549], ["Ga", 0.8343, 0.0009, 0.5554], ["Ga", 0.6676, 0.1669, 0.5551], ["Ga", 0.8336, 0.4995, 0.5557], ["Ga", 0.9998, 0.8341, 0.5555], ["Ga", 0.0009, 0.3338, 0.5562], ["N", 0.0, 0.5, 0.5417], ["N", 0.1667, 0.8333, 0.5417], ["N", 0.0, 0.0, 0.5417], ["N", 0.1667, 0.3333, 0.5417], ["N", 0.3333, 0.6667, 0.5417], ["N", 0.3333, 0.1667, 0.5417], ["N", 0.5, 0.5, 0.5417], ["N", 0.6667, 0.8333, 0.5417], ["N", 0.5, 0.0, 0.5417], ["N", 0.6667, 0.3333, 0.5417], ["N", 0.8333, 0.6667, 0.5417], ["N", 0.8333, 0.1667, 0.5417], ["Ga", 0.0, 0.5, 0.499], ["Ga", 0.1667, 0.8333, 0.499], ["Ga", 0.0, 0.0, 0.499], ["Ga", 0.1667, 0.3333, 0.499], ["Ga", 0.3333, 0.6667, 0.499], ["Ga", 0.3333, 0.1667, 0.499], ["Ga", 0.5, 0.5, 0.499], ["Ga", 0.6667, 0.8333, 0.499], ["Ga", 0.5, 0.0, 0.499], ["Ga", 0.6667, 0.3333, 0.499], ["Ga", 0.8333, 0.6667, 0.499], ["Ga", 0.8333, 0.1667, 0.499], ["N", 0.1667, 0.6667, 0.485], ["N", 0.3333, 1.0, 0.485], ["N", 0.1667, 0.1667, 0.485], ["N", 0.3333, 0.5, 0.485], ["N", 0.5, 0.8333, 0.485], ["N", 0.5, 0.3333, 0.485], ["N", 0.6667, 0.6667, 0.485], ["N", 0.8333, 1.0, 0.485], ["N", 0.6667, 0.1667, 0.485], ["N", 0.8333, 0.5, 0.485], ["N", 0.0, 0.8333, 0.485], ["N", 1.0, 0.3333, 0.485], ["Ga", 0.1667, 0.6667, 0.4423], ["Ga", 0.3333, 1.0, 0.4423], ["Ga", 0.1667, 0.1667, 0.4423], ["Ga", 0.3333, 0.5, 0.4423], ["Ga", 0.5, 0.8333, 0.4423], ["Ga", 0.5, 0.3333, 0.4423], ["Ga", 0.6667, 0.6667, 0.4423], ["Ga", 0.8333, 1.0, 0.4423], ["Ga", 0.6667, 0.1667, 0.4423], ["Ga", 0.8333, 0.5, 0.4423], ["Ga", 0.0, 0.8333, 0.4423], ["Ga", 1.0, 0.3333, 0.4423], ["N", 0.0, 0.5, 0.4283], ["N", 0.1667, 0.8333, 0.4283], ["N", 0.0, 0.0, 0.4283], ["N", 0.1667, 0.3333, 0.4283], ["N", 0.3333, 0.6667, 0.4283], ["N", 0.3333, 0.1667, 0.4283], ["N", 0.5, 0.5, 0.4283], ["N", 0.6667, 0.8333, 0.4283], ["N", 0.5, 0.0, 0.4283], ["N", 0.6667, 0.3333, 0.4283], ["N", 0.8333, 0.6667, 0.4283], ["N", 0.8333, 0.1667, 0.4283], ["Ga", 0.0, 0.5, 0.3856], ["Ga", 0.1667, 0.8333, 0.3856], ["Ga", 0.0, 0.0, 0.3856], ["Ga", 0.1667, 0.3333, 0.3856], ["Ga", 0.3333, 0.6667, 0.3856], ["Ga", 0.3333, 0.1667, 0.3856], ["Ga", 0.5, 0.5, 0.3856], ["Ga", 0.6667, 0.8333, 0.3856], ["Ga", 0.5, 0.0, 0.3856], ["Ga", 0.6667, 0.3333, 0.3856], ["Ga", 0.8333, 0.6667, 0.3856], ["Ga", 0.8333, 0.1667, 0.3856], ["N", 0.1667, 0.6667, 0.3716], ["N", 0.3333, 1.0, 0.3716], ["N", 0.1667, 0.1667, 0.3716], ["N", 0.3333, 0.5, 0.3716], ["N", 0.5, 0.8333, 0.3716], ["N", 0.5, 0.3333, 0.3716], ["N", 0.6667, 0.6667, 0.3716], ["N", 0.8333, 1.0, 0.3716], ["N", 0.6667, 0.1667, 0.3716], ["N", 0.8333, 0.5, 0.3716], ["N", 0.0, 0.8333, 0.3716], ["N", 1.0, 0.3333, 0.3716], ["H", 0.3333, 1.0, 0.3494], ["H", 0.1667, 0.1667, 0.3494], ["H", 0.3333, 0.5, 0.3494], ["H", 0.5, 0.8333, 0.3494], ["H", 0.6667, 0.6667, 0.3494], ["H", 0.6667, 0.1667, 0.3494], ["H", 0.8333, 0.5, 0.3494], ["H", 0.0, 0.8333, 0.3494], ["H", 1.0, 0.3333, 0.3494], ["Ga", 0.9932, 0.506, 0.9953], ["Ga", 0.1722, 0.8348, 0.0002], ["Ga", 0.9951, 0.998, 0.0014], ["Ga", 0.1691, 0.3356, 0.0005], ["Ga", 0.3302, 0.6622, 0.9987], ["Ga", 0.3279, 0.1618, 0.0027], ["Ga", 0.508, 0.5009, 0.0003], ["Ga", 0.6558, 0.8334, 0.9991], ["Ga", 0.4985, 0.0039, 0.9993], ["Ga", 0.6605, 0.3301, 0.0003], ["Ga", 0.8356, 0.6725, 0.9994], ["Ga", 0.8328, 0.1666, 0.0071], ["N", 0.1624, 0.6608, 0.0131], ["N", 0.3334, 0.9992, 0.0156], ["N", 0.161, 0.1661, 0.0148], ["N", 0.337, 0.4997, 0.0136], ["N", 0.4919, 0.8337, 0.0138], ["N", 0.4956, 0.3299, 0.015], ["N", 0.6692, 0.673, 0.0139], ["N", 0.8278, 0.9974, 0.0149], ["N", 0.6665, 0.1671, 0.0146], ["N", 0.8278, 0.5002, 0.013], ["N", 0.0038, 0.8356, 0.0139], ["N", 0.9996, 0.3388, 0.0114], ["Ga", 0.1663, 0.6656, 0.0558], ["Ga", 0.3332, 0.9991, 0.0573], ["Ga", 0.1661, 0.1666, 0.0571], ["Ga", 0.3349, 0.501, 0.0564], ["Ga", 0.4986, 0.8332, 0.0562], ["Ga", 0.4996, 0.3334, 0.0571], ["Ga", 0.6674, 0.6677, 0.0564], ["Ga", 0.8322, 0.9977, 0.0577], ["Ga", 0.6645, 0.1664, 0.0576], ["Ga", 0.8332, 0.5004, 0.0559], ["Ga", 0.0008, 0.8331, 0.0566], ["Ga", 0.0019, 0.3368, 0.0566], ["N", 0.0, 0.5, 0.0707], ["N", 0.1667, 0.8333, 0.0707], ["N", 0.0, 0.0, 0.0707], ["N", 0.1667, 0.3333, 0.0707], ["N", 0.3333, 0.6667, 0.0707], ["N", 0.3333, 0.1667, 0.0707], ["N", 0.5, 0.5, 0.0707], ["N", 0.6667, 0.8333, 0.0707], ["N", 0.5, 0.0, 0.0707], ["N", 0.6667, 0.3333, 0.0707], ["N", 0.8333, 0.6667, 0.0707], ["N", 0.8333, 0.1667, 0.0707], ["Ga", 0.0, 0.5, 0.1134], ["Ga", 0.1667, 0.8333, 0.1134], ["Ga", 0.0, 0.0, 0.1134], ["Ga", 0.1667, 0.3333, 0.1134], ["Ga", 0.3333, 0.6667, 0.1134], ["Ga", 0.3333, 0.1667, 0.1134], ["Ga", 0.5, 0.5, 0.1134], ["Ga", 0.6667, 0.8333, 0.1134], ["Ga", 0.5, 0.0, 0.1134], ["Ga", 0.6667, 0.3333, 0.1134], ["Ga", 0.8333, 0.6667, 0.1134], ["Ga", 0.8333, 0.1667, 0.1134], ["N", 0.1667, 0.6667, 0.1273], ["N", 0.3333, 1.0, 0.1273], ["N", 0.1667, 0.1667, 0.1273], ["N", 0.3333, 0.5, 0.1273], ["N", 0.5, 0.8333, 0.1273], ["N", 0.5, 0.3333, 0.1273], ["N", 0.6667, 0.6667, 0.1273], ["N", 0.8333, 1.0, 0.1273], ["N", 0.6667, 0.1667, 0.1273], ["N", 0.8333, 0.5, 0.1273], ["N", 0.0, 0.8333, 0.1273], ["N", 1.0, 0.3333, 0.1273], ["Ga", 0.1667, 0.6667, 0.17], ["Ga", 0.3333, 1.0, 0.17], ["Ga", 0.1667, 0.1667, 0.17], ["Ga", 0.3333, 0.5, 0.17], ["Ga", 0.5, 0.8333, 0.17], ["Ga", 0.5, 0.3333, 0.17], ["Ga", 0.6667, 0.6667, 0.17], ["Ga", 0.8333, 1.0, 0.17], ["Ga", 0.6667, 0.1667, 0.17], ["Ga", 0.8333, 0.5, 0.17], ["Ga", 0.0, 0.8333, 0.17], ["Ga", 1.0, 0.3333, 0.17], ["N", 0.0, 0.5, 0.184], ["N", 0.1667, 0.8333, 0.184], ["N", 0.0, 0.0, 0.184], ["N", 0.1667, 0.3333, 0.184], ["N", 0.3333, 0.6667, 0.184], ["N", 0.3333, 0.1667, 0.184], ["N", 0.5, 0.5, 0.184], ["N", 0.6667, 0.8333, 0.184], ["N", 0.5, 0.0, 0.184], ["N", 0.6667, 0.3333, 0.184], ["N", 0.8333, 0.6667, 0.184], ["N", 0.8333, 0.1667, 0.184], ["Ga", 0.0, 0.5, 0.2267], ["Ga", 0.1667, 0.8333, 0.2267], ["Ga", 0.0, 0.0, 0.2267], ["Ga", 0.1667, 0.3333, 0.2267], ["Ga", 0.3333, 0.6667, 0.2267], ["Ga", 0.3333, 0.1667, 0.2267], ["Ga", 0.5, 0.5, 0.2267], ["Ga", 0.6667, 0.8333, 0.2267], ["Ga", 0.5, 0.0, 0.2267], ["Ga", 0.6667, 0.3333, 0.2267], ["Ga", 0.8333, 0.6667, 0.2267], ["Ga", 0.8333, 0.1667, 0.2267], ["N", 0.1667, 0.6667, 0.2407], ["N", 0.3333, 1.0, 0.2407], ["N", 0.1667, 0.1667, 0.2407], ["N", 0.3333, 0.5, 0.2407], ["N", 0.5, 0.8333, 0.2407], ["N", 0.5, 0.3333, 0.2407], ["N", 0.6667, 0.6667, 0.2407], ["N", 0.8333, 1.0, 0.2407], ["N", 0.6667, 0.1667, 0.2407], ["N", 0.8333, 0.5, 0.2407], ["N", 0.0, 0.8333, 0.2407], ["N", 1.0, 0.3333, 0.2407], ["H", 0.3333, 1.0, 0.263], ["H", 0.1667, 0.1667, 0.263], ["H", 0.3333, 0.5, 0.263], ["H", 0.5, 0.8333, 0.263], ["H", 0.6667, 0.6667, 0.263], ["H", 0.6667, 0.1667, 0.263], ["H", 0.8333, 0.5, 0.263], ["H", 0.0, 0.8333, 0.263], ["H", 1.0, 0.3333, 0.263], ["O", 0.1649, 0.3288, 0.6569], ["O", 0.714, 0.278, 0.765], ["O", 0.9999, 0.5433, 0.7585], ["Hf", 0.0212, 0.6932, 0.6754], ["O", 0.4309, 0.9472, 0.8467], ["O", 0.5877, 0.9314, 0.8029], ["Lu", 0.5024, 0.8161, 0.6669], ["Hf", 0.0452, 0.71, 0.9326], ["O", 0.5598, 0.7604, 0.752], ["Lu", 0.1868, 0.5166, 0.6867], ["Lu", 0.9818, 0.1506, 0.6823], ["O", 0.4967, 0.0306, 0.9599], ["Hf", 0.8465, 0.748, 0.8808], ["Hf", 0.8067, 0.0201, 0.7956], ["O", 0.8564, 0.7006, 0.959], ["O", 0.9576, 0.4769, 0.821], ["O", 0.4305, 0.3553, 0.84], ["Hf", 0.297, 0.6319, 0.8751], ["Lu", 0.116, 0.6566, 0.8012], ["Lu", 0.7641, 0.2922, 0.814], ["O", 0.4791, 0.4644, 0.6521], ["O", 0.9427, 0.2529, 0.7913], ["O", 0.4949, 0.3157, 0.7004], ["Hf", 0.9704, 0.5067, 0.8643], ["O", 0.4632, 0.7988, 0.8954], ["Hf", 0.0327, 0.9073, 0.8105], ["O", 0.4378, 0.6966, 0.8417], ["O", 0.5316, 0.1826, 0.8166], ["O", 0.6666, 0.8004, 0.6479], ["O", 0.5426, 0.5048, 0.9607], ["O", 0.6554, 0.3159, 0.6517], ["Lu", 0.5921, 0.8958, 0.8578], ["O", 0.9633, 0.9842, 0.654], ["Hf", 0.1407, 0.3244, 0.8038], ["O", 0.7894, 0.8373, 0.8059], ["O", 0.312, 0.7863, 0.7761], ["O", 0.7775, 0.8975, 0.887], ["O", 0.1607, 0.8347, 0.6507], ["O", 0.1542, 0.6924, 0.7071], ["O", 0.0044, 0.5133, 0.6548], ["O", 0.3178, 0.6488, 0.6519], ["O", 0.339, 0.6465, 0.9585], ["O", 0.6927, 0.6502, 0.9096], ["O", 0.2516, 0.0782, 0.8662], ["Lu", 0.3942, 0.8413, 0.9359], ["Lu", 0.9054, 0.3215, 0.7497], ["Hf", 0.2959, 0.8591, 0.7349], ["O", 0.674, 0.4307, 0.8087], ["O", 0.8486, 0.519, 0.7035], ["O", 0.2268, 0.5279, 0.8003], ["Lu", 0.624, 0.4029, 0.8612], ["O", 0.5041, 0.0071, 0.7544], ["Hf", 0.4643, 0.1784, 0.9344], ["O", 0.1017, 0.4517, 0.8753], ["O", 0.9896, 0.3322, 0.7057], ["O", 0.976, 0.0093, 0.9613], ["O", 0.7999, 0.0735, 0.7535], ["O", 0.3469, 0.0478, 0.717], ["O", 0.1202, 0.233, 0.8408], ["O", 0.8523, 0.1866, 0.6522], ["Hf", 0.4596, 0.3152, 0.7979], ["Lu", 0.4648, 0.1205, 0.6757], ["O", 0.7538, 0.6207, 0.8469], ["O", 0.4436, 0.8491, 0.7076], ["Lu", 0.717, 0.4978, 0.9356], ["O", 0.3399, 0.2702, 0.9195], ["O", 0.7975, 0.0834, 0.8371], ["O", 0.6322, 0.3089, 0.9609], ["O", 0.7559, 0.6371, 0.7552], ["Hf", 0.626, 0.9403, 0.7329], ["O", 0.5246, 0.5539, 0.7905], ["Lu", 0.3766, 0.4943, 0.9372], ["O", 0.9643, 0.5293, 0.9562], ["Lu", 0.9481, 0.0778, 0.8667], ["O", 0.8364, 0.6672, 0.6519], ["O", 0.3511, 0.4999, 0.8919], ["O", 0.9539, 0.7947, 0.7028], ["Lu", 0.5368, 0.5596, 0.7388], ["O", 0.6529, 0.6541, 0.6995], ["O", 0.1962, 0.8247, 0.9605], ["Hf", 0.73, 0.6292, 0.8008], ["O", 0.2141, 0.9113, 0.8134], ["O", 0.0232, 0.0477, 0.7845], ["O", 0.7615, 0.9576, 0.6986], ["O", 0.2012, 0.7285, 0.9055], ["O", 0.2662, 0.2882, 0.7796], ["Lu", 0.4434, 0.6956, 0.7951], ["O", 0.9483, 0.7141, 0.7945], ["Hf", 0.8084, 0.8211, 0.679], ["Lu", 0.6575, 0.4905, 0.6763], ["O", 0.2981, 0.1263, 0.9632], ["O", 0.005, 0.8516, 0.9111], ["O", 0.3703, 0.1186, 0.7738], ["O", 0.163, 0.1769, 0.7081], ["O", 0.3435, 0.4827, 0.7068], ["Hf", 0.1499, 0.1555, 0.9402], ["O", 0.1184, 0.8627, 0.7496], ["O", 0.8937, 0.5858, 0.8967], ["O", 0.1519, 0.7005, 0.8509], ["O", 0.3906, 0.011, 0.9076], ["O", 0.6493, 0.1767, 0.7063], ["Lu", 0.2779, 0.2816, 0.8747], ["O", 0.6439, 0.8516, 0.9599], ["O", 0.1872, 0.3306, 0.9599], ["O", 0.5223, 0.3686, 0.7549], ["O", 0.3266, 0.1698, 0.6528], ["O", 0.5888, 0.3329, 0.905], ["O", 0.0745, 0.1708, 0.9026], ["Hf", 0.2725, 0.9204, 0.8719], ["Lu", 0.7962, 0.8447, 0.9366], ["Hf", 0.4232, 0.9895, 0.8017], ["O", 0.7731, 0.3384, 0.8594], ["Hf", 0.3246, 0.3187, 0.6817], ["O", 0.9756, 0.9083, 0.8507], ["Lu", 0.1887, 0.0964, 0.7494], ["Hf", 0.9375, 0.6691, 0.7411], ["O", 0.5029, 0.9877, 0.6491], ["Lu", 0.8223, 0.3254, 0.6788], ["Hf", 0.5401, 0.2075, 0.7403]]}, "structure_after_r2scan": {"lattice_angstrom": [[9.567, 5.524, 0.0], [-9.567, 5.524, 0.0], [0.0, 0.0, 45.819]], "sites_fractional": [["Ga", 0.0051, 0.5002, 0.6128], ["Ga", 0.1732, 0.8369, 0.6107], ["Ga", 0.0012, 0.9982, 0.6137], ["Ga", 0.1699, 0.332, 0.6151], ["Ga", 0.3302, 0.6599, 0.6113], ["Ga", 0.3352, 0.1662, 0.6131], ["Ga", 0.5003, 0.4949, 0.6128], ["Ga", 0.6737, 0.8293, 0.6091], ["Ga", 0.5046, 0.9985, 0.6094], ["Ga", 0.6676, 0.3284, 0.6114], ["Ga", 0.8379, 0.6661, 0.6106], ["Ga", 0.8384, 0.1659, 0.6131], ["N", 0.1681, 0.6662, 0.5977], ["N", 0.3387, 0.0029, 0.5976], ["N", 0.1674, 0.1658, 0.5997], ["N", 0.334, 0.4949, 0.5988], ["N", 0.5016, 0.827, 0.598], ["N", 0.502, 0.3301, 0.598], ["N", 0.6681, 0.659, 0.5974], ["N", 0.8373, 0.0005, 0.5979], ["N", 0.673, 0.1656, 0.5976], ["N", 0.8368, 0.4973, 0.5986], ["N", 0.0032, 0.8347, 0.598], ["N", 0.0066, 0.3348, 0.5992], ["Ga", 0.1664, 0.6663, 0.5554], ["Ga", 0.3339, 0.0012, 0.5553], ["Ga", 0.1666, 0.1669, 0.5566], ["Ga", 0.333, 0.4984, 0.5561], ["Ga", 0.4998, 0.832, 0.5553], ["Ga", 0.5, 0.3328, 0.5558], ["Ga", 0.6663, 0.6646, 0.5552], ["Ga", 0.8347, 0.0011, 0.5556], ["Ga", 0.6683, 0.1671, 0.5554], ["Ga", 0.834, 0.4995, 0.5558], ["Ga", 0.0003, 0.8343, 0.5556], ["Ga", 0.0016, 0.3338, 0.5564], ["N", 0.0, 0.5, 0.5417], ["N", 0.1667, 0.8333, 0.5417], ["N", 0.0, 0.0, 0.5417], ["N", 0.1667, 0.3333, 0.5417], ["N", 0.3333, 0.6667, 0.5417], ["N", 0.3333, 0.1667, 0.5417], ["N", 0.5, 0.5, 0.5417], ["N", 0.6667, 0.8333, 0.5417], ["N", 0.5, 0.0, 0.5417], ["N", 0.6667, 0.3333, 0.5417], ["N", 0.8333, 0.6667, 0.5417], ["N", 0.8333, 0.1667, 0.5417], ["Ga", 0.0, 0.5, 0.499], ["Ga", 0.1667, 0.8333, 0.499], ["Ga", 0.0, 0.0, 0.499], ["Ga", 0.1667, 0.3333, 0.499], ["Ga", 0.3333, 0.6667, 0.499], ["Ga", 0.3333, 0.1667, 0.499], ["Ga", 0.5, 0.5, 0.499], ["Ga", 0.6667, 0.8333, 0.499], ["Ga", 0.5, 0.0, 0.499], ["Ga", 0.6667, 0.3333, 0.499], ["Ga", 0.8333, 0.6667, 0.499], ["Ga", 0.8333, 0.1667, 0.499], ["N", 0.1667, 0.6667, 0.485], ["N", 0.3333, 1.0, 0.485], ["N", 0.1667, 0.1667, 0.485], ["N", 0.3333, 0.5, 0.485], ["N", 0.5, 0.8333, 0.485], ["N", 0.5, 0.3333, 0.485], ["N", 0.6667, 0.6667, 0.485], ["N", 0.8333, 1.0, 0.485], ["N", 0.6667, 0.1667, 0.485], ["N", 0.8333, 0.5, 0.485], ["N", 0.0, 0.8333, 0.485], ["N", 1.0, 0.3333, 0.485], ["Ga", 0.1667, 0.6667, 0.4423], ["Ga", 0.3333, 1.0, 0.4423], ["Ga", 0.1667, 0.1667, 0.4423], ["Ga", 0.3333, 0.5, 0.4423], ["Ga", 0.5, 0.8333, 0.4423], ["Ga", 0.5, 0.3333, 0.4423], ["Ga", 0.6667, 0.6667, 0.4423], ["Ga", 0.8333, 1.0, 0.4423], ["Ga", 0.6667, 0.1667, 0.4423], ["Ga", 0.8333, 0.5, 0.4423], ["Ga", 0.0, 0.8333, 0.4423], ["Ga", 1.0, 0.3333, 0.4423], ["N", 0.0, 0.5, 0.4283], ["N", 0.1667, 0.8333, 0.4283], ["N", 0.0, 0.0, 0.4283], ["N", 0.1667, 0.3333, 0.4283], ["N", 0.3333, 0.6667, 0.4283], ["N", 0.3333, 0.1667, 0.4283], ["N", 0.5, 0.5, 0.4283], ["N", 0.6667, 0.8333, 0.4283], ["N", 0.5, 0.0, 0.4283], ["N", 0.6667, 0.3333, 0.4283], ["N", 0.8333, 0.6667, 0.4283], ["N", 0.8333, 0.1667, 0.4283], ["Ga", 0.0, 0.5, 0.3856], ["Ga", 0.1667, 0.8333, 0.3856], ["Ga", 0.0, 0.0, 0.3856], ["Ga", 0.1667, 0.3333, 0.3856], ["Ga", 0.3333, 0.6667, 0.3856], ["Ga", 0.3333, 0.1667, 0.3856], ["Ga", 0.5, 0.5, 0.3856], ["Ga", 0.6667, 0.8333, 0.3856], ["Ga", 0.5, 0.0, 0.3856], ["Ga", 0.6667, 0.3333, 0.3856], ["Ga", 0.8333, 0.6667, 0.3856], ["Ga", 0.8333, 0.1667, 0.3856], ["N", 0.1667, 0.6667, 0.3716], ["N", 0.3333, 1.0, 0.3716], ["N", 0.1667, 0.1667, 0.3716], ["N", 0.3333, 0.5, 0.3716], ["N", 0.5, 0.8333, 0.3716], ["N", 0.5, 0.3333, 0.3716], ["N", 0.6667, 0.6667, 0.3716], ["N", 0.8333, 1.0, 0.3716], ["N", 0.6667, 0.1667, 0.3716], ["N", 0.8333, 0.5, 0.3716], ["N", 0.0, 0.8333, 0.3716], ["N", 1.0, 0.3333, 0.3716], ["H", 0.3333, 1.0, 0.3494], ["H", 0.1667, 0.1667, 0.3494], ["H", 0.3333, 0.5, 0.3494], ["H", 0.5, 0.8333, 0.3494], ["H", 0.6667, 0.6667, 0.3494], ["H", 0.6667, 0.1667, 0.3494], ["H", 0.8333, 0.5, 0.3494], ["H", 0.0, 0.8333, 0.3494], ["H", 1.0, 0.3333, 0.3494], ["Ga", 0.9923, 0.5114, 0.9948], ["Ga", 0.1727, 0.8377, 0.0012], ["Ga", 0.9939, 0.0024, 0.0023], ["Ga", 0.1664, 0.3317, 0.9986], ["Ga", 0.3277, 0.6621, 0.9977], ["Ga", 0.3269, 0.1627, 0.0022], ["Ga", 0.5021, 0.501, 0.9991], ["Ga", 0.6527, 0.8348, 0.0001], ["Ga", 0.4974, 0.0043, 0.9991], ["Ga", 0.6613, 0.3337, 1.0], ["Ga", 0.8339, 0.6763, 0.9999], ["Ga", 0.8321, 0.1672, 0.0062], ["N", 0.1619, 0.6627, 0.0131], ["N", 0.3343, 0.0021, 0.016], ["N", 0.1617, 0.1675, 0.0153], ["N", 0.3326, 0.499, 0.0129], ["N", 0.4873, 0.8328, 0.0141], ["N", 0.4951, 0.3325, 0.0144], ["N", 0.6645, 0.6719, 0.0137], ["N", 0.8248, 0.998, 0.0158], ["N", 0.6662, 0.1693, 0.0141], ["N", 0.8275, 0.5037, 0.0132], ["N", 0.003, 0.8385, 0.0141], ["N", 0.9991, 0.3406, 0.0105], ["Ga", 0.1664, 0.6656, 0.0556], ["Ga", 0.3336, 0.9999, 0.0573], ["Ga", 0.1666, 0.1673, 0.0571], ["Ga", 0.334, 0.5006, 0.0557], ["Ga", 0.4973, 0.8329, 0.0562], ["Ga", 0.4993, 0.3337, 0.0566], ["Ga", 0.6663, 0.6671, 0.0562], ["Ga", 0.8318, 0.9982, 0.0579], ["Ga", 0.6646, 0.1666, 0.0571], ["Ga", 0.8332, 0.5007, 0.0558], ["Ga", 0.0007, 0.8336, 0.0566], ["Ga", 0.0022, 0.3371, 0.0559], ["N", 0.0, 0.5, 0.0707], ["N", 0.1667, 0.8333, 0.0707], ["N", 0.0, 0.0, 0.0707], ["N", 0.1667, 0.3333, 0.0707], ["N", 0.3333, 0.6667, 0.0707], ["N", 0.3333, 0.1667, 0.0707], ["N", 0.5, 0.5, 0.0707], ["N", 0.6667, 0.8333, 0.0707], ["N", 0.5, 0.0, 0.0707], ["N", 0.6667, 0.3333, 0.0707], ["N", 0.8333, 0.6667, 0.0707], ["N", 0.8333, 0.1667, 0.0707], ["Ga", 0.0, 0.5, 0.1134], ["Ga", 0.1667, 0.8333, 0.1134], ["Ga", 0.0, 0.0, 0.1134], ["Ga", 0.1667, 0.3333, 0.1134], ["Ga", 0.3333, 0.6667, 0.1134], ["Ga", 0.3333, 0.1667, 0.1134], ["Ga", 0.5, 0.5, 0.1134], ["Ga", 0.6667, 0.8333, 0.1134], ["Ga", 0.5, 0.0, 0.1134], ["Ga", 0.6667, 0.3333, 0.1134], ["Ga", 0.8333, 0.6667, 0.1134], ["Ga", 0.8333, 0.1667, 0.1134], ["N", 0.1667, 0.6667, 0.1273], ["N", 0.3333, 1.0, 0.1273], ["N", 0.1667, 0.1667, 0.1273], ["N", 0.3333, 0.5, 0.1273], ["N", 0.5, 0.8333, 0.1273], ["N", 0.5, 0.3333, 0.1273], ["N", 0.6667, 0.6667, 0.1273], ["N", 0.8333, 1.0, 0.1273], ["N", 0.6667, 0.1667, 0.1273], ["N", 0.8333, 0.5, 0.1273], ["N", 0.0, 0.8333, 0.1273], ["N", 1.0, 0.3333, 0.1273], ["Ga", 0.1667, 0.6667, 0.17], ["Ga", 0.3333, 1.0, 0.17], ["Ga", 0.1667, 0.1667, 0.17], ["Ga", 0.3333, 0.5, 0.17], ["Ga", 0.5, 0.8333, 0.17], ["Ga", 0.5, 0.3333, 0.17], ["Ga", 0.6667, 0.6667, 0.17], ["Ga", 0.8333, 1.0, 0.17], ["Ga", 0.6667, 0.1667, 0.17], ["Ga", 0.8333, 0.5, 0.17], ["Ga", 0.0, 0.8333, 0.17], ["Ga", 1.0, 0.3333, 0.17], ["N", 0.0, 0.5, 0.184], ["N", 0.1667, 0.8333, 0.184], ["N", 0.0, 0.0, 0.184], ["N", 0.1667, 0.3333, 0.184], ["N", 0.3333, 0.6667, 0.184], ["N", 0.3333, 0.1667, 0.184], ["N", 0.5, 0.5, 0.184], ["N", 0.6667, 0.8333, 0.184], ["N", 0.5, 0.0, 0.184], ["N", 0.6667, 0.3333, 0.184], ["N", 0.8333, 0.6667, 0.184], ["N", 0.8333, 0.1667, 0.184], ["Ga", 0.0, 0.5, 0.2267], ["Ga", 0.1667, 0.8333, 0.2267], ["Ga", 0.0, 0.0, 0.2267], ["Ga", 0.1667, 0.3333, 0.2267], ["Ga", 0.3333, 0.6667, 0.2267], ["Ga", 0.3333, 0.1667, 0.2267], ["Ga", 0.5, 0.5, 0.2267], ["Ga", 0.6667, 0.8333, 0.2267], ["Ga", 0.5, 0.0, 0.2267], ["Ga", 0.6667, 0.3333, 0.2267], ["Ga", 0.8333, 0.6667, 0.2267], ["Ga", 0.8333, 0.1667, 0.2267], ["N", 0.1667, 0.6667, 0.2407], ["N", 0.3333, 1.0, 0.2407], ["N", 0.1667, 0.1667, 0.2407], ["N", 0.3333, 0.5, 0.2407], ["N", 0.5, 0.8333, 0.2407], ["N", 0.5, 0.3333, 0.2407], ["N", 0.6667, 0.6667, 0.2407], ["N", 0.8333, 1.0, 0.2407], ["N", 0.6667, 0.1667, 0.2407], ["N", 0.8333, 0.5, 0.2407], ["N", 0.0, 0.8333, 0.2407], ["N", 1.0, 0.3333, 0.2407], ["H", 0.3333, 1.0, 0.263], ["H", 0.1667, 0.1667, 0.263], ["H", 0.3333, 0.5, 0.263], ["H", 0.5, 0.8333, 0.263], ["H", 0.6667, 0.6667, 0.263], ["H", 0.6667, 0.1667, 0.263], ["H", 0.8333, 0.5, 0.263], ["H", 0.0, 0.8333, 0.263], ["H", 1.0, 0.3333, 0.263], ["O", 0.1799, 0.3324, 0.6573], ["O", 0.7353, 0.2914, 0.7651], ["O", 0.0147, 0.5616, 0.7611], ["Hf", 0.0393, 0.6969, 0.6741], ["O", 0.4623, 0.9775, 0.8456], ["O", 0.6115, 0.9638, 0.8031], ["Lu", 0.5098, 0.815, 0.6672], ["Hf", 0.0371, 0.7375, 0.9348], ["O", 0.5898, 0.7888, 0.75], ["Lu", 0.1993, 0.5175, 0.687], ["Lu", 0.0005, 0.1551, 0.6835], ["O", 0.4946, 0.0328, 0.96], ["Hf", 0.8511, 0.7831, 0.8818], ["Hf", 0.8357, 0.0427, 0.7969], ["O", 0.8486, 0.7161, 0.9599], ["O", 0.9851, 0.5194, 0.8226], ["O", 0.4411, 0.3576, 0.8386], ["Hf", 0.3223, 0.616, 0.863], ["Lu", 0.1365, 0.7025, 0.8009], ["Lu", 0.7996, 0.325, 0.8156], ["O", 0.4935, 0.4703, 0.6526], ["O", 0.9876, 0.2922, 0.7915], ["O", 0.5091, 0.3136, 0.6999], ["Hf", 0.9992, 0.5466, 0.8656], ["O", 0.4254, 0.793, 0.889], ["Hf", 0.1004, 0.978, 0.8232], ["O", 0.5075, 0.7237, 0.8413], ["O", 0.5674, 0.2173, 0.8169], ["O", 0.6806, 0.8088, 0.6488], ["O", 0.5223, 0.5039, 0.9588], ["O", 0.6686, 0.3178, 0.652], ["Lu", 0.6123, 0.9219, 0.8577], ["O", 0.9804, 0.9908, 0.6538], ["Hf", 0.1765, 0.3448, 0.8062], ["O", 0.7542, 0.8433, 0.8043], ["O", 0.331, 0.7778, 0.775], ["O", 0.7793, 0.9454, 0.8915], ["O", 0.1784, 0.841, 0.6502], ["O", 0.1684, 0.6924, 0.7063], ["O", 0.0135, 0.5132, 0.6542], ["O", 0.3253, 0.6505, 0.6517], ["O", 0.3304, 0.6444, 0.9571], ["O", 0.6987, 0.6858, 0.9106], ["O", 0.2276, 0.0381, 0.8611], ["Lu", 0.3817, 0.8419, 0.9351], ["Lu", 0.93, 0.3408, 0.7507], ["Hf", 0.3155, 0.8598, 0.736], ["O", 0.7064, 0.4672, 0.8104], ["O", 0.8616, 0.5204, 0.7031], ["O", 0.2719, 0.546, 0.8156], ["Lu", 0.6437, 0.4301, 0.8603], ["O", 0.5187, 0.0187, 0.7548], ["Hf", 0.4739, 0.1892, 0.9344], ["O", 0.1128, 0.4672, 0.875], ["O", 0.0053, 0.3382, 0.706], ["O", 0.9696, 0.0312, 0.9637], ["O", 0.8241, 0.0955, 0.7555], ["O", 0.357, 0.0503, 0.7188], ["O", 0.1328, 0.2176, 0.8396], ["O", 0.8669, 0.1877, 0.6526], ["Hf", 0.4978, 0.3532, 0.7962], ["Lu", 0.467, 0.1119, 0.6772], ["O", 0.7483, 0.6508, 0.8501], ["O", 0.4649, 0.8656, 0.7072], ["Lu", 0.7048, 0.5181, 0.9354], ["O", 0.3373, 0.25, 0.9178], ["O", 0.8167, 0.1279, 0.8354], ["O", 0.6398, 0.3265, 0.9604], ["O", 0.8017, 0.6737, 0.7587], ["Hf", 0.6543, 0.9714, 0.732], ["O", 0.5521, 0.5715, 0.7895], ["Lu", 0.35, 0.4803, 0.9344], ["O", 0.9673, 0.5531, 0.9567], ["Lu", 0.949, 0.1261, 0.8696], ["O", 0.8501, 0.67, 0.6517], ["O", 0.3608, 0.4887, 0.8873], ["O", 0.9779, 0.8038, 0.7009], ["Lu", 0.5715, 0.5879, 0.7404], ["O", 0.6789, 0.6612, 0.7001], ["O", 0.1987, 0.8359, 0.9617], ["Hf", 0.7726, 0.6726, 0.8041], ["O", 0.2529, 0.9396, 0.8088], ["O", 0.0436, 0.0565, 0.7886], ["O", 0.7965, 0.9714, 0.7004], ["O", 0.1887, 0.7702, 0.9068], ["O", 0.2912, 0.3099, 0.7788], ["Lu", 0.4944, 0.7322, 0.7954], ["O", 0.9844, 0.7748, 0.8113], ["Hf", 0.8278, 0.829, 0.6789], ["Lu", 0.6717, 0.4935, 0.6763], ["O", 0.3008, 0.1281, 0.9629], ["O", 0.0107, 0.9048, 0.9174], ["O", 0.4054, 0.1549, 0.7731], ["O", 0.1812, 0.1838, 0.7098], ["O", 0.3623, 0.4927, 0.7064], ["Hf", 0.1414, 0.1271, 0.9372], ["O", 0.135, 0.856, 0.751], ["O", 0.9102, 0.6352, 0.8958], ["O", 0.1971, 0.7213, 0.8499], ["O", 0.4212, 0.0323, 0.9063], ["O", 0.6635, 0.1716, 0.7068], ["Lu", 0.2932, 0.2683, 0.8735], ["O", 0.6342, 0.8631, 0.9618], ["O", 0.1847, 0.3137, 0.9588], ["O", 0.566, 0.399, 0.7528], ["O", 0.3385, 0.1725, 0.6534], ["O", 0.5929, 0.3554, 0.9042], ["O", 0.0981, 0.1995, 0.902], ["Hf", 0.3023, 0.9128, 0.8729], ["Lu", 0.7919, 0.873, 0.9377], ["Hf", 0.4623, 0.0268, 0.8016], ["O", 0.8045, 0.3781, 0.8615], ["Hf", 0.3405, 0.3237, 0.683], ["O", 0.9492, 0.9444, 0.8522], ["Lu", 0.2066, 0.0987, 0.7518], ["Hf", 0.9551, 0.6752, 0.738], ["O", 0.5124, 0.9881, 0.6491], ["Lu", 0.8338, 0.3244, 0.679], ["Hf", 0.5618, 0.2241, 0.7402]]}, "definitions": "The barrier for holes is the channel's valence edge less the insulator's, and that for electrons is the insulator's conduction edge less the channel's. By our own rule, the glass's valence edge passes over one filled level for every 20 anions, which in oxides usually puts it 0.2 to 0.7 eV under the highest, and with nitrogen can put it further. Its conduction edge passes over up to as many empty levels that are spread over fewer than ten atoms.", "run_times": ["r²SCAN and HSE06 on the channel's crystal (4 atoms): 11 s on 16 vCPUs (Intel Xeon).", "melt, quench and vibrations of the glass with PET-MAD, 6 runs (99 atoms): 1,200 to 2,535 s each on 4 vCPUs (AMD EPYC, Intel Xeon).", "r²SCAN relaxation of the glass in the DFT code, 6 runs (99 atoms): 207 to 644 s each on 16 vCPUs (AMD EPYC, Intel Xeon).", "levels of the glass in the DFT code, once with HSE06 and twice with dielectric-dependent PBE0, 6 runs (99 atoms): 538 to 1,775 s each on 16 vCPUs (AMD EPYC, Intel Xeon).", "melt and quench of the insulator on the channel with PET-MAD, 10 runs (287 atoms): 1,375 to 1,988 s each on 16 vCPUs (AMD EPYC).", "r²SCAN relaxation of the stack in the DFT code, 10 runs (377 atoms): 572 to 1,233 s each on 16 vCPUs (AMD EPYC, Intel Xeon)."]}